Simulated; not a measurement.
{"formula": "LuIrSn", "space_group": "P-62m", "property": "electric field gradients and quadrupole couplings", "method": {"name": "r²SCAN", "program": "dft", "known_error": "These runs use's own PAW data, which differ from the ground state's."}, "notes": ["The gradients are for atoms at rest. Vzz is the tensor's principal value of largest size. A coupling is the size of eQVzz/h, for the isotope's tabulated quadrupole moment Q (Stone, IAEA, INDC(NDS)-0833, 2021). A site's number counts its element's sites in the structure's order.", "Spin–orbit coupling is left out, which can move the gradients at and beside Lu, Ir and Sn. In our tests it moved some heavy elements' by next to nothing, and Bi's in Bi₂Se₃ by over half."], "caution": "Some of these results are doubtful; see the notes after them.", "structure": {"cell": {"a": 7.453, "c": 3.782}, "sites": [["Lu", "3f", 0.4023, 0, 0], ["Ir", "1a", 0, 0, 0], ["Ir", "2d", "1/3", "2/3", 0.5], ["Sn", "3g", 0.7354, 0, 0.5]], "relaxed_in": "r²SCAN", "starting_structure": "a calculated one from the Materials Project"}, "values": {"sites": {"Lu": {"Vzz_1e21_V_per_m2": 8.34, "asymmetry": 0.15, "isotope": "175Lu", "quadrupole_coupling_size_MHz": 704, "highest_NQR_line_MHz": 151}, "Ir1": {"Vzz_1e21_V_per_m2": 20.3, "asymmetry": 0.0, "Vzz_axis": "along c", "isotope": "191Ir", "quadrupole_coupling_size_MHz": 400, "highest_NQR_line_MHz": 200}, "Ir2": {"Vzz_1e21_V_per_m2": 39.1, "asymmetry": 0.0, "Vzz_axis": "along c", "isotope": "191Ir", "quadrupole_coupling_size_MHz": 771, "highest_NQR_line_MHz": 385}, "Sn": {"Vzz_1e21_V_per_m2": 6.72, "asymmetry": 0.63}}}, "ground_state": {"method": "r²SCAN", "program": "dft", "energy_above_hull_meV_per_atom": 0, "magnetic_order": "none"}, "notes_on_the_results": {"notes": ["By Löwdin's projections in the DFT code, Ir1's d orbitals hold 8.18 electrons, and dxy + dx²−y² − (dxz + dyz)/2 − dz² is +0.06, with z along the axis of Vzz; Ir2's d orbitals hold 8.18 electrons, and dxy + dx²−y² − (dxz + dyz)/2 − dz² is −0.04, with z along the axis of Vzz. These counts move charge from anions to cations, so they compare only between sites with like neighbours, and to about 0.03 electron. A positive imbalance makes Vzz more positive, but uneven p orbitals, which aren't counted, often outweigh it.", "The gradient at Ir1 and Ir2 is less sure than the known error says.", "At Lu and Sn, a coarser mesh of k-points may change the gradient by up to a quarter, or by 0.04 × 10²¹ V/m² where it is small.", "The remaining notes are on the crystal's structure and ground state.", "Learned potentials relaxed some other structures of this formula and put them higher, and DFT didn't calculate them, so one may still be lower."]}, "run_times": {"this_property": ["r²SCAN single point with electric field gradients (9 atoms, 2,662 k-points): 81 s on 4 vCPUs (Intel Xeon).", "r²SCAN single point with electric field gradients on a coarser k-mesh as a check (9 atoms, 1,377 k-points): 53 s on 4 vCPUs (Intel Xeon).", "r²SCAN single point (9 atoms, 637 k-points): 51 s on 4 vCPUs (AMD EPYC).", "Together these used 12 vCPU-minutes."]}}